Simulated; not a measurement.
{"formula": "Ti4SnBiN2", "space_group": "P-6m2", "property": "optical response and colour of a metal", "method": {"name": "r²SCAN", "program": "dft", "known_error": "In our tests on 21 metals, its reflectance near 633 nm missed the measured one by 4 percentage points in the median, but by 19 to 28 in copper, TiN and AuAl₂, and in an earlier test by 38 in VN."}, "notes": ["The spectrum is that of independent particles, without local fields or spin–orbit coupling. The free electrons' damping isn't calculated, but taken as 0.1 eV. The transitions between bands are smeared by 0.1 eV, and their lifetimes, which would smooth peaks and dips, are left out.", "A reflectance is a flat surface's at normal incidence, and the colour is that of its mirror reflection in daylight. They and ε are means over polarisations. The film is free-standing and has that mean ε, and the sunlight is AM1.5G. The sphere is far smaller than the wavelength, and a value for a range is a mean over photon energy.", "The lowest plasmon is taken as the first energy at which ε₁ rises through zero with an ε₂ under 2, or under 5 if that zero is sharp. The strongest peak of energy loss can lie far higher. Over 8 eV ε₁ often grazes zero, so the plasmon can be many eV wide, and another zero could have counted. Its energy hasn't been tested against measurement."], "structure": {"cell": {"a": 3.239, "c": 13.201}, "sites": [["Ti", "2g", 0, 0, 0.3242], ["Ti", "2h", "1/3", "2/3", 0.1743], ["Sn", "1a", 0, 0, 0], ["Bi", "1d", "1/3", "2/3", 0.5], ["N", "2i", "2/3", "1/3", 0.2504]], "relaxed_in": "r²SCAN", "starting_structure": "a calculated one from the Open Quantum Materials Database"}, "values": {"unscreened_plasma_energy_of_free_electrons_eV": 4.94, "least_unscreened_plasma_energy_over_polarisations_eV": 3.01, "polarisation_of_plasmon_and_onset": "across c", "lowest_plasmon_eV": 15.51, "interband_onset_eV": null, "reflectance_percent": {"450 nm": 51, "550 nm": 51, "633 nm": 56, "650 nm": 56}, "permittivity_at_633_nm": {"ε1": -3.0, "ε2": 18}, "interband_ε2": {"0.5 eV": 43, "0.75 eV": 42, "1 eV": 37, "1.25 eV": 32, "1.5 eV": 26, "2 eV": 18, "3 eV": 12, "5 eV": 9.5}, "plasmonic_quality_−ε1/ε2_at_633_nm": 0.16, "colour_CIELAB": {"L*": 78, "a*": 3, "b*": 2, "C*": 4}, "sunlight_absorbed_by_an_opaque_piece_percent": 40, "daylight_through_a_10_nm_film_percent": 27, "width_of_hyperbolic_range_eV": 0.0, "absorption_of_a_small_sphere_in_water_um2_per_um3": {"400 to 700 nm": 17, "700 to 1350 nm": 4.8}, "mean_interband_ε2_from_800_to_2500_nm": 35}, "ground_state": {"method": "r²SCAN", "program": "dft", "energy_above_hull_meV_per_atom": 110, "magnetic_order": "none"}, "notes_on_the_results": {"notes": ["The free electrons' plasma energy is 4.94 eV (5.7 across c and 3.0 along c). The plasmon is given for light polarised across c, where the crystal conducts best. That polarisation's ε₁ first rises through zero at 3.95 eV, but with an ε₂ of 11 that is too damped to count as a plasmon. The lowest zero that is sharp, or has little loss, is the plasmon at 15.51 eV.", "Up to 8 eV, the mean ε₂ of the transitions between bands has local peaks of 13 at 4.6 eV and 8.5 at 6.7 eV. For light polarised across c, the ε₂ of the transitions between bands is already over 1 at 0.3 eV, the lowest energy that is looked at, so no onset is given. A clear window, in which it stays under 1 just above the plasmon, is looked for only where the plasmon lies under 5 eV.", "At 633 nm, depending on the polarisation, it reflects 57% across c and 53% along c, a contrast of 4 points.", "The absorption of a small sphere of it in water has no strong, clear peak between 0.5 and 5 eV, but rises to 59 μm² per μm³ by 5 eV. The sphere's plasmon needs ε₁ near −3.5 and a small ε₂.", "From 0.62 eV to 1.62 eV, ε₁ is negative for one polarisation and positive for another, and that is the widest of several such stretches. But to count as hyperbolic it has to be larger in size than ε₂ in both, and no such range is 0.05 eV wide. Within that stretch it comes nearest at 0.72 eV, where ε is −28 + 46i across c and 4.9 + 46i along c."]}, "run_times": {"this_property": ["r²SCAN single point with independent-particle optics (8 atoms, 676 k-points, 103 bands, k·p interpolation between the k-points): 94 s on 4 vCPUs (Intel Xeon)."]}}